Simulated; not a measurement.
{"series": "Pd in the voids of amorphous diborides", "what_changes": "the metal", "about": "These values are gathered from the members' own records, and the series may have further members that aren't given here. A pair of members is compared in the methods that have both. The methods disagree on it if two put it in opposite orders, each by more than any stated margin, and it's otherwise too close to tell if one is within that margin. Signs are counted likewise. A percentage is null where the mean size is within the margin. Agreement between methods doesn't show that they're right.", "quantities": [{"quantity": "the mean solution energy of an extra atom that was put into a void, against its element, in eV", "methods_and_checks": ["Plane-wave PAW DFT, on paths that a learned potential proposed, in cells of 100 to 120 atoms that learned potentials quenched. The other methods are single points on them, and PBEsol's and RPBE's are scaled to their own volumes. This missed its check. It rests on three loose measurements of Cu's activation energy, with a mark of 25% on average. The last probably includes the energy of solution, and our mean top over the element is 58% under it. We found no value that we could use for amorphous Ta–N, Ta–Si–N, Ti–Si–N, W–N or a carbide. In 32 scored cases in metallic glasses the same barrier was on average 53% off, and too low in all. So these single hops' barriers and rates shouldn't be taken for those of long-range diffusion. No solution energy was checked. Sites differ, so in nitrides and carbides a case's mean solution energy has a standard error of about 0.24 eV (34% of its typical size), and its mean barrier one of 0.23 eV (18%). In other hosts those are 0.16 eV (26%) and 0.18 eV (16%)."], "members": [{"member": "amorphous TiB₂"}, {"member": "amorphous ZrB₂", "r²SCAN": -0.38, "PBEsol": -0.6, "RPBE": -0.36}, {"member": "amorphous TaB₂", "note": "In 1 of 6 places it took a host atom's site. Its record has doubts on 2 of 6 places.", "r²SCAN": 0.6, "PBEsol": 0.26, "RPBE": 0.55}]}, {"quantity": "the mean barrier of the lowest single hop that was found from where it came to rest, in eV", "methods_and_checks": ["Plane-wave PAW DFT, on paths that a learned potential proposed, in cells of 100 to 120 atoms that learned potentials quenched. The other methods are single points on them, and PBEsol's and RPBE's are scaled to their own volumes. This missed its check. It rests on three loose measurements of Cu's activation energy, with a mark of 25% on average. The last probably includes the energy of solution, and our mean top over the element is 58% under it. We found no value that we could use for amorphous Ta–N, Ta–Si–N, Ti–Si–N, W–N or a carbide. In 32 scored cases in metallic glasses the same barrier was on average 53% off, and too low in all. So these single hops' barriers and rates shouldn't be taken for those of long-range diffusion. No solution energy was checked. Sites differ, so in nitrides and carbides a case's mean solution energy has a standard error of about 0.24 eV (34% of its typical size), and its mean barrier one of 0.23 eV (18%). In other hosts those are 0.16 eV (26%) and 0.18 eV (16%)."], "members": [{"member": "amorphous TiB₂", "note": "In 3 of 6 places it took a host atom's site. Its record has doubts on 4 of 6 places.", "r²SCAN": 1.43, "PBEsol": 1.52, "RPBE": 1.36}, {"member": "amorphous ZrB₂", "r²SCAN": 1.94, "PBEsol": 2.15, "RPBE": 1.89}, {"member": "amorphous TaB₂", "note": "In 1 of 6 places it took a host atom's site. Its record has doubts on 2 of 6 places.", "r²SCAN": 1.93, "PBEsol": 1.88, "RPBE": 1.78}], "agreement": {"margin": 0.05, "all methods": {"on_each_member's_sign": {"agree": 3, "disagree": 0}, "on_each_pair's_order": {"agree": 2, "disagree": 0, "too_close_to_tell": 1}}, "PBEsol against r²SCAN": {"on_each_member's_sign": {"agree": 3, "disagree": 0}, "on_each_pair's_order": {"agree": 2, "disagree": 0, "too_close_to_tell": 1}, "mean_difference": 0.0833, "mean_absolute_difference_as_percent_of_the_mean_size": 6.6, "mean_absolute_difference_in_changes_between_members_as_percent_of_their_mean_size": 51.0}, "RPBE against r²SCAN": {"on_each_member's_sign": {"agree": 3, "disagree": 0}, "on_each_pair's_order": {"agree": 2, "disagree": 0, "too_close_to_tell": 1}, "mean_difference": -0.09, "mean_absolute_difference_as_percent_of_the_mean_size": 5.1, "mean_absolute_difference_in_changes_between_members_as_percent_of_their_mean_size": 19.6}}}, {"quantity": "the mean energy at that hop's top, against the guest's element, in eV", "methods_and_checks": ["Plane-wave PAW DFT, on paths that a learned potential proposed, in cells of 100 to 120 atoms that learned potentials quenched. The other methods are single points on them, and PBEsol's and RPBE's are scaled to their own volumes. This missed its check. It rests on three loose measurements of Cu's activation energy, with a mark of 25% on average. The last probably includes the energy of solution, and our mean top over the element is 58% under it. We found no value that we could use for amorphous Ta–N, Ta–Si–N, Ti–Si–N, W–N or a carbide. In 32 scored cases in metallic glasses the same barrier was on average 53% off, and too low in all. So these single hops' barriers and rates shouldn't be taken for those of long-range diffusion. No solution energy was checked. Sites differ, so in nitrides and carbides a case's mean solution energy has a standard error of about 0.24 eV (34% of its typical size), and its mean barrier one of 0.23 eV (18%). In other hosts those are 0.16 eV (26%) and 0.18 eV (16%)."], "members": [{"member": "amorphous TiB₂"}, {"member": "amorphous ZrB₂", "r²SCAN": 1.55, "PBEsol": 1.55, "RPBE": 1.53}, {"member": "amorphous TaB₂", "note": "In 1 of 6 places it took a host atom's site. Its record has doubts on 2 of 6 places.", "r²SCAN": 2.53, "PBEsol": 2.15, "RPBE": 2.33}]}]}